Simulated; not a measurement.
{"formula": "Y3Au4Si4", "space_group": "Immm", "property": "orbital make-up of the electronic states", "method": {"name": "r²SCAN, with Löwdin's projections of the states", "program": "our DFT code", "known_error": "In our tests on 61 crystals, our DFT code and VASP agreed within 0.05 eV on a centre and 1 point on a share nine times in ten, but another choice of orbitals often changes a share by 10 to 60% of itself, and typically moves a centre by 0.1 eV, or by 0.3 for an early metal's d and 0.7 for a metal's p."}, "notes": ["Our DFT code projects the states on free atoms' orbitals, made orthogonal by Löwdin's method, and our own script averages over energy, so counts and shares are approximate.", "A shell's centre is the mean energy of the middle 80% of its filled states, over all its element's atoms, and its marks are the means around their 10% and 90% points. Its count includes its share of the bonds, so a formally empty shell has one too.", "Energies are from the Fermi level, and states are counted down to −12 eV, or −17 for Y 4d and Si 3p. A shell may have gaps between its marks, so its centre is a mean and needn't be a level. Weight in a distant band can pull a mark far out, and the centre too.", "Densities of states are of both spins, and are converged to about 5%, except beside narrow peaks and in dips. Those at the Fermi level are averaged over about 0.1 eV, so beside a steep edge they take in its tail.", "The rest of the states lies in shells that aren't named, such as most elements' outer s, or in no orbital, as between the atoms. Most metals' empty p shells aren't projected on, so their neighbours' counts and shares take in part of that weight.", "The d shell of Y is wide enough to take in part of the neighbours' states, so its weight in the filled states and at the Fermi level can be too high.", "These states are calculated without spin–orbit coupling, which would split Au 5d."], "structure": {"cell": {"a": 4.135, "b": 4.212, "c": 24.839}, "sites": [["Y", "2a", 0, 0, 0], ["Y", "4j", 0.5, 0, 0.3529], ["Au", "4i", 0, 0, 0.2523], ["Au", "4j", 0.5, 0, 0.094], ["Si", "4i", 0, 0, 0.4529], ["Si", "4j", 0.5, 0, 0.1903]], "relaxed_in": "r²SCAN", "starting_structure": "a calculated one from the Open Quantum Materials Database"}, "values": {"filled_shells": {"Y 4d": {"electrons_per_atom": 2.1, "centre_eV": -2.6, "lower_mark_eV": -7.7, "upper_mark_eV": -0.3}, "Au 5d": {"electrons_per_atom": 9.5, "centre_eV": -5.71, "lower_mark_eV": -7.2, "upper_mark_eV": -3.8}, "Si 3p": {"electrons_per_atom": 3.2, "centre_eV": -3.54, "lower_mark_eV": -7.2, "upper_mark_eV": -0.8}}, "states_at_the_fermi_level_per_eV_per_atom": 0.31, "mean_states_per_eV_per_atom_in_ranges_from_the_fermi_level": {"−1.5 to 0 eV": 0.48, "−0.3 to 0 eV": 0.36, "0 to 0.3 eV": 0.27, "0 to 1.5 eV": 0.28}, "shares_at_the_fermi_level_percent": {"Y 4d": 52, "Si 3p": 23, "Au 5d": 10, "the rest": 15}, "states_at_the_fermi_level_per_eV_per_atom_of_its_element": {"Y 4d": 0.59, "Au 5d": 0.081, "Si 3p": 0.2}}, "ground_state": {"method": "r²SCAN", "program": "our DFT code", "energy_above_hull_meV_per_atom": 0, "magnetic_order": "none"}, "notes_on_the_results": {"notes": ["Within 1.5 eV of the Fermi level the density of states, per eV and atom and averaged over about 0.1 eV, is highest (0.55) at −1.00 eV. Within 1.5 eV of the Fermi level it is lowest (0.23) at the upper end of that range."]}, "run_times": {"this_property": ["Our DFT code, r²SCAN single point with density of states (11 atoms, 9×9×9 k-mesh, 16×16×16 k-mesh for the density of states): 49 s on 16 vCPUs (AMD EPYC)."]}}